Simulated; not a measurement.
{"formula": "Sc2S3", "space_group": "C2/m", "property": "doping limits", "method": {"name": "r²SCAN supercells of the charged native defects, at one k-point, corrected for their size, and set against HSE06's band edges", "program": "VASP 6.6.1, with our DFT code for the band edges and the permittivity, and pydefect 0.10.1 for the correction", "known_error": "Where two crystals' limits differed by 0.75 eV or more, the one with the lower value had reached the higher measured carrier density in 26 of 26 p-type pairs, mostly against three oxides, and 36 of 47 n-type ones, and in wide gaps the limits can be too hopeful by 0.7 eV or more."}, "notes": ["The limits are from vacancies of Sc and S; interstitial Sc and S; the antisites S on Sc and Sc on S. Net charges are in brackets, with any spin. With its electrons paired, each is taken at its usual charges, or, if it has none, at growing charges of both signs, up to one that is too great for it, and beyond 4 only as far as its ions' full charges lead. Unpaired electrons are tried where one of those states has a level for them. A listed state needn't be the defect's stable one anywhere in the gap, and at a high charge may include carriers that the host traps beside it. The supercell has 50 atoms, and its images lie 10.4 Å apart. There, at one mean-value k-point, away from Γ, VASP relaxed 65 defect structures with PBEsol, and then, with r²SCAN, each defect's best at each charge that it held. A relaxation stops, often at its first step in the second functional, once it is predicted to gain under 4 meV more in the first or 8 meV in the second, and that gain is counted. One that runs out of steps may have up to 50 meV left. The size correction (after Kumagai and Oba) uses a static permittivity of 20 to 22 by axis.", "A limit is the Fermi level at which the first of these native defects costs nothing, and says nothing of whether a dopant dissolves or is shallow.", "The remaining notes are on the crystal's structure and ground state.", "The gap in r²SCAN is typically 20 to 30% too narrow, by our tests."], "caution": "Some of these results are doubtful; see the notes after them.", "structure": {"cell": {"a": 6.404, "b": 11.076, "c": 6.37, "beta": 109.55}, "sites": [["Sc", "2a", 0, 0, 0], ["Sc", "2d", 0, 0.5, 0.5], ["Sc", "4g", 0, 0.3328, 0], ["S", "4i", 0.2622, 0, 0.7556], ["S", "8j", 0.2487, 0.338, 0.7595]], "relaxed_in": "r²SCAN", "starting_structure": "a calculated one from the Materials Project"}, "values": {"host_band_gap_eV": 1.92, "p_type_limit_above_valence_band_eV": 0.68, "n_type_limit_below_conduction_band_eV": -0.61, "growth_for_these_limits": "the best for each doping"}, "ground_state": {"method": "r²SCAN", "program": "our DFT code", "energy_above_hull_meV_per_atom": 0, "magnetic_order": "none"}, "notes_on_the_results": {"notes": ["Aligned by the mean electrostatic potential, HSE06's valence-band top lies 0.30 eV below r²SCAN's, and its conduction-band bottom 0.29 eV above r²SCAN's, whose gap is 1.33 eV with the supercell's settings. The chemical potentials are bounded by the crystal's competing phases, calculated in our DFT code with r²SCAN at 0 K. Any lower form of its own formula is ignored.", "p-type limit: 0.68 eV, counted from the valence-band top into the gap. With the Fermi level there, interstitial Sc (3+) costs nothing. This is in the growth that favours p-type doping most, with chemical potentials, counted from the elements at 0 K, of −5.48 eV for Sc and 0.00 eV for S, in equilibrium with elemental S.", "In that growth, with the Fermi level at the valence-band top, the formation energies, in the order in which the donors would pin it, are −2.05 eV for interstitial Sc (3+), 0.34 eV for Sc on S (5+), 1.05 eV for Sc on S (4+, spin 1/2), 0.67 eV for the S vacancy (2+), 2.36 eV for Sc on S (3+) and 0.82 eV for S on Sc (+). Interstitial Sc (3+) has 6 S at 2.57 to 2.61 Å.", "n-type limit: −0.61 eV, counted from the conduction-band bottom into the gap, and so inside the band. Only with the Fermi level there would the Sc vacancy (3−) cost nothing. This is in the growth that favours n-type doping most, with chemical potentials, counted from the elements at 0 K, of −2.69 eV for Sc and −1.86 eV for S, in equilibrium with solid Sc₃S₄ (structure by analogy). The limit depends on how stable solid Sc₃S₄ really is, for which only a predicted structure was used.", "In that growth, with the Fermi level at the conduction-band bottom, the formation energies, in the order in which the acceptors would pin it, are 1.84 eV for the Sc vacancy (3−), 4.96 eV for S on Sc (3−), 5.83 eV for S on Sc (2−, spin 1/2), 6.22 eV for interstitial S (2−) and 6.12 eV for S on Sc (−). Around the Sc vacancy (3−), its 6 nearest S (at first 2.59 Å away) move about 0.1 Å outwards.", "S on Sc (3+) and S on Sc (2+) are left out, since each doesn't hold that charge here, and takes electrons from the valence band or from distant atoms. Sc on S (+), the S vacancy (2−), the S vacancy (−), interstitial S (−), S on Sc (5−), S on Sc (4−) and Sc on S (−) are left out, since each doesn't hold that charge here, and gives electrons to the conduction band or to distant atoms. Whether a defect holds a charge was tested only in PBEsol or r²SCAN, so a state that is left out might be held with the Fermi level between r²SCAN's band edge and HSE06's. The n-type limit lies beyond r²SCAN's own band edge, so such a state could pin the Fermi level sooner.", "Another form of this crystal is 4 meV per atom lower, so this one may be unstable to a distortion that this supercell can't hold."]}, "run_times": {"this_property": ["Our DFT code, r²SCAN single point (10 atoms, 36 k-points): 8 s on 4 vCPUs (AMD EPYC).", "Our DFT code, HSE06 single point with band energies (10 atoms, 80 k-points, bands at 2 k-points): 86 s on 16 vCPUs (AMD EPYC).", "Our DFT code, r²SCAN single point with band energies (10 atoms, 100 k-points, bands at 4 k-points): 8 s on 4 vCPUs (AMD EPYC).", "Our DFT code, r²SCAN DFPT Γ-point phonons, permittivity and Born charges with their ground state (10 atoms, 80 k-points, further k-points of its own for the field's response): 44 s on 16 vCPUs (AMD EPYC).", "pydefect, finite-size charge corrections, 76 runs: 2 to 3 s each on 4 vCPUs, summing to 2.8 min.", "Its runs, timed or not, include those on the perfect crystal, and any on an element, but not those behind its hull of competing phases."]}}